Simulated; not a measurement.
{"formula": "MgHfB4", "space_group": "Immm", "property": "orbital make-up of the electronic states", "method": {"name": "r²SCAN, with Löwdin's projections of the states", "program": "our DFT code", "known_error": "In our tests on 61 crystals, our DFT code and VASP agreed within 0.05 eV on a centre and 1 point on a share nine times in ten, but another choice of orbitals often changes a share by 10 to 60% of itself, and typically moves a centre by 0.1 eV, or by 0.3 for an early metal's d and 0.7 for a metal's p."}, "notes": ["Our DFT code projects the states on free atoms' orbitals, made orthogonal by Löwdin's method, and our own script averages over energy, so counts and shares are approximate.", "A shell's centre is the mean energy of the middle 80% of its filled states, over all its element's atoms, and its marks are the means around their 10% and 90% points. Its count includes its share of the bonds, so a formally empty shell has one too.", "Energies are from the Fermi level, and states are counted down to −17 eV. A shell may have gaps between its marks, so its centre is a mean and needn't be a level. Weight in a distant band can pull a mark far out, and the centre too.", "Densities of states are of both spins, and are converged to about 5%, except beside narrow peaks and in dips. Those at the Fermi level are averaged over about 0.1 eV, so beside a steep edge they take in its tail.", "The rest of the states lies in shells that aren't named, such as most elements' outer s, or in no orbital, as between the atoms. Most metals' empty p shells aren't projected on, so their neighbours' counts and shares take in part of that weight.", "These states are calculated without spin–orbit coupling, which would split Hf 5d."], "values": {"filled_shells": {"Hf 5d": {"electrons_per_atom": 3.0, "centre_eV": -3.8, "lower_mark_eV": -9.3, "upper_mark_eV": -0.6}, "B 2p": {"electrons_per_atom": 2.7, "centre_eV": -4.34, "lower_mark_eV": -9.1, "upper_mark_eV": -1.4}}, "states_at_the_fermi_level_per_eV_per_atom": 0.19, "mean_states_per_eV_per_atom_in_ranges_from_the_fermi_level": {"−1.5 to 0 eV": 0.21, "−0.3 to 0 eV": 0.18, "0 to 0.3 eV": 0.18, "0 to 1.5 eV": 0.16}, "shares_at_the_fermi_level_percent": {"Hf 5d": 50, "B 2p": 40, "the rest": 10}, "states_at_the_fermi_level_per_eV_per_atom_of_its_element": {"Hf 5d": 0.58, "B 2p": 0.12}}, "structure": {"cell": {"a": 3.113, "b": 5.368, "c": 7.021}, "sites": [["Mg", "2a", 0, 0, 0], ["Hf", "2c", 0.5, 0.5, 0], ["B", "8l", 0, 0.3322, 0.2469]], "relaxed_in": "r²SCAN", "starting_structure": "a calculated one from the Open Quantum Materials Database"}, "ground_state": {"method": "r²SCAN", "program": "our DFT code", "energy_above_hull_meV_per_atom": 55, "magnetic_order": "none"}, "notes_on_the_results": {"notes": ["Within 1.5 eV of the Fermi level the density of states, per eV and atom and averaged over about 0.1 eV, is highest (0.30) at −0.75 eV. Within 1.5 eV of the Fermi level it is lowest (0.13) at the upper end of that range."]}, "run_times": {"this_property": ["Our DFT code, r²SCAN single point with density of states (6 atoms, 13×13×13 k-mesh, 24×24×24 k-mesh for the density of states): 12 s on 16 vCPUs (AMD EPYC)."]}}